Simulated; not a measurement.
{"formula": "BaIn2Sn2", "space_group": "I4/mmm", "property": "electric field gradients and quadrupole couplings", "method": {"name": "r²SCAN", "program": "dft", "known_error": "In our tests on 74 crystals, 83 quadrupole couplings of various elements lay typically 10% from the measured ones, and within 25% four times in five, though small ones can be far off."}, "notes": ["The gradients are for atoms at rest. Vzz is the tensor's principal value of largest size. A coupling is the size of eQVzz/h, for the isotope's tabulated quadrupole moment Q (Stone, IAEA, INDC(NDS)-0833, 2021). A site's number counts its element's sites in the structure's order.", "Spin–orbit coupling is left out, which can move the gradients at and beside In and Sn. In our tests it moved some heavy elements' by next to nothing, and Bi's in Bi₂Se₃ by over half.", "The remaining notes are on the crystal's structure and ground state.", "Another structure of this formula, one from OQMD in space group I4/mmm too but with its atoms arranged differently, lies 61 meV per atom below the crystal.", "r²SCAN puts grey tin, the reference for Sn, about 0.1 eV per atom too far below white tin, the metal (against the real difference in Mehl et al., arXiv:2010.07168). So a metal's formation energy can be about 0.1 eV too high for each Sn atom, as our fit to measured intermetallics also finds, with a wide scatter. That changes its energy above the hull only where elemental Sn is a competing phase."], "caution": "Some of these results are doubtful; see the notes after them.", "values": {"sites": {"Ba": {"Vzz_1e21_V_per_m2": 0.7, "asymmetry": 0.0, "isotope": "137Ba", "quadrupole_coupling_size_MHz": 4.0, "highest_NQR_line_MHz": 2.0}, "In1": {"Vzz_1e21_V_per_m2": -6.33, "asymmetry": 0.92, "Vzz_axis": "along c", "isotope": "115In", "quadrupole_coupling_size_MHz": 118, "highest_NQR_line_MHz": 18.3}, "In2": {"Vzz_1e21_V_per_m2": -4.44, "asymmetry": 0.0, "Vzz_axis": "along c (towards a neighbouring Sn)", "isotope": "115In", "quadrupole_coupling_size_MHz": 82.9, "highest_NQR_line_MHz": 13.8}, "Sn1": {"Vzz_1e21_V_per_m2": -13.3, "asymmetry": 0.0}, "Sn2": {"Vzz_1e21_V_per_m2": 4.94, "asymmetry": 0.0}}}, "structure": {"cell": {"a": 5.102, "c": 24.508}, "sites": [["Ba", "4e", 0, 0, 0.1221], ["In", "4c", 0, 0.5, 0], ["In", "4e", 0, 0, 0.313], ["Sn", "4d", 0, 0.5, 0.25], ["Sn", "4e", 0, 0, 0.4284]], "relaxed_in": "r²SCAN", "starting_structure": "a calculated one from the Alexandria database"}, "ground_state": {"method": "r²SCAN", "program": "dft", "energy_above_hull_meV_per_atom": 78, "magnetic_order": "none"}, "notes_on_the_results": {"notes": ["By Löwdin's projections, In1's p orbital along the axis of Vzz holds 0.67 electrons, and the two across it 0.57 each on average; In2's p orbital along the axis of Vzz holds 0.72 electrons, and the two across it 0.70 each on average. These counts move charge from anions to cations, so they compare only between sites with like neighbours, and to about 0.03 electron. In our tests an imbalance of under 0.2 electron followed the gradient poorly.", "At Ba, Sn1 and Sn2, a coarser mesh of k-points may change the gradient by up to a quarter, or by 0.04 × 10²¹ V/m² where it is small.", "Where the asymmetry is near 1, Vzz's sign and axis say little."]}, "run_times": {"this_property": ["r²SCAN single point with electric field gradients, 2 runs (10 atoms): 11 s (675 k-points) and 15 s (1,600 k-points) on 16 vCPUs (Intel Xeon).", "r²SCAN single point (10 atoms, 288 k-points): 45 s on 4 vCPUs (Intel Xeon).", "Together these used 9.9 vCPU-minutes."]}}